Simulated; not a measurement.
{"material": "amorphous SiO₂/largely crystalline HfO₂ with an oxide layer of 50% U and 50% Zr", "family": "dipole layers between amorphous silica and largely crystalline hafnia", "design": {"dopant": "U", "codopant": "Zr", "share": 50}, "added_cations_1e14_per_cm2": {"U": 3.63, "Zr": 3.63}, "method": "Learned potentials made this structure. NEP89 quenched the two films, and PET-MAD relaxed them, and then, with every mass set to 25 u, melted the middle of the stack at 5000 K, held it at 3200 K for 4.5 ps, cooled it to 1400 K in 9 ps and then to 100 K, and relaxed it. r²SCAN at 500 eV (PAW, Γ point, dipole correction) then relaxed it for up to 12 steps, towards 0.12 eV/Å. Atoms tagged 0 stayed where the potentials put them, and those tagged 2 moved as one body. The undoped stacks' and crystalline oxides' values were calculated beforehand in the DFT code, with the same PAW files. A threshold shift is the vacuum step of a blank, which is the same stack with a layer of HfO₂, less this stack's.", "check_against_measurements": "This method missed its check: for six elements, differences between mean shifts were 0.32 V off, where 0.25 was allowed and predicting no change gives 0.44. That supports a large change's direction, and not its size. The other quantities are unchecked. No measured shift was compared for U. No measured shift was compared for Zr.", "limits": "There is no silicon channel, gate metal or fixed charge, and the layer was put at the interface by hand. The potentials have no explicit long-range electrostatics. PET-MAD's energies favour large dipoles more than r²SCAN's do, so it probably exaggerates differences between layers. The slab's free faces can set its gap. The melt's height is fixed by an assumed volume for each oxide, which the added thickness mostly repeats.", "note": "This is one small glass. Its step scatters from glass to glass by 0.6 to 1.2 V, depending on the layer, so only the mean of many is a prediction. A state's shares are as the DFT code divides it among the atoms, and another division would give other shares.", "zero_of_the_shifts": "The blank only adds HfO₂ to HfO₂, which should shift nothing, yet its vacuum step lies 0.26 ± 0.05 V from that of the stack with no layer, for an unknown cause. So the zero of these shifts is unsure by about that much, and those from the blank were mostly more negative than the measured ones. This layer's mean shift is negative from the blank and positive from the stack with no layer, so the calculation doesn't show which way it moves a threshold.", "threshold_shift_of_all_cells_V": {"mean": -0.184, "standard_error": 0.067, "cells": 123, "mean_from_the_stack_with_no_layer": 0.084}, "r2SCAN": {"vacuum_step_hafnia_less_silica_eV": -1.282, "slab_gap_eV": 1.521, "highest_filled_state_shares": {"Si": 0.0, "O": 0.94, "Hf": 0.05, "U": 0.0, "Zr": 0.01}, "lowest_empty_state_shares": {"Si": 0.0, "O": 0.1, "Hf": 0.0, "U": 0.89, "Zr": 0.0}, "threshold_shift_V": -0.496, "largest_force_left_eV_per_angstrom": 0.334, "dopants": {"U": {"effective_coordination_number": 4.47, "oxygen_bond_angstrom": 1.996, "share_of_its_oxygens_on_Si": 0.24, "share_of_its_oxygens_on_Hf": 0.52}, "Zr": {"effective_coordination_number": 5.0, "oxygen_bond_angstrom": 2.073, "share_of_its_oxygens_on_Si": 0.26, "share_of_its_oxygens_on_Hf": 0.63}}, "Si_O_Si_bridges": 42, "oxygens_on_one_Si": 12, "O_O_bonds": 0}, "structure_from_the_learned_potentials": {"cell_angstrom": [10.5, 10.5, 30.0], "elements": "Si O O Si O O O O O O O O O O Si O O O O Si O Si O Si O O O Si O O Si O Si Si O O O O O Si O O Si Si Si Si Si O O O O O O Si Si O O O Si Si Si Si O O O O O O Si Si O O O O O Hf O O Hf Hf O O O Hf Hf O Hf O Hf O O Hf O O O O O O O O O O Hf Hf O Hf O Hf Hf Hf O O Hf O O O O O O O O Hf O O O O O O Hf O O Hf O Hf Hf O Hf O Hf Hf Hf O O O O U Zr O O Zr O O Zr U O U O O O U O O O O Zr O O O O O O O", "tags": "0110000011001011011111110101001001100110111010111110011011000011000001101222211212122212221112222212212111211111211122111211212112221111222121221111111111111111111111111111", "positions_angstrom": [[5.218, 5.362, 8.071], [2.58, 6.914, 11.466], [8.388, 5.01, 9.769], [4.324, 3.213, 6.182], [1.137, 1.319, 5.997], [6.629, 0.207, 6.2], [0.399, 10.289, 8.152], [4.559, 6.758, 7.512], [0.653, 4.601, 9.606], [4.091, 9.939, 13.289], [2.836, 3.386, 5.54], [2.194, 7.564, 6.728], [0.901, 8.954, 10.265], [7.838, 1.337, 8.317], [1.0, 3.035, 9.3], [10.292, 6.756, 10.079], [4.456, 1.588, 6.31], [8.911, 9.213, 9.667], [7.365, 7.077, 10.846], [3.258, 3.033, 11.526], [5.649, 5.512, 9.596], [4.472, 9.742, 9.497], [3.859, 0.119, 10.702], [6.304, 3.176, 11.521], [0.028, 6.51, 5.579], [3.252, 1.84, 12.621], [10.154, 7.907, 7.733], [0.661, 9.213, 11.86], [5.563, 3.87, 5.306], [4.366, 4.037, 7.604], [3.259, 0.289, 12.195], [4.326, 9.26, 6.359], [7.028, 4.199, 6.007], [9.804, 5.502, 9.205], [9.694, 9.767, 12.166], [3.38, 8.829, 8.724], [7.637, 2.713, 6.216], [5.46, 8.651, 10.118], [9.344, 0.926, 16.802], [1.472, 2.885, 6.276], [0.336, 4.322, 16.91], [7.158, 9.351, 11.88], [6.243, 8.093, 11.409], [0.607, 7.782, 6.409], [3.59, 9.294, 14.683], [0.201, 0.11, 6.53], [8.492, 9.868, 11.114], [6.665, 4.748, 11.782], [2.91, 4.454, 12.207], [4.773, 3.047, 10.962], [10.312, 6.615, 15.748], [1.792, 2.91, 7.868], [9.182, 0.542, 6.219], [7.049, 5.564, 10.456], [8.412, 1.956, 9.672], [9.522, 5.233, 7.629], [7.197, 2.887, 10.191], [2.096, 2.646, 10.425], [10.381, 8.952, 8.965], [7.81, 1.194, 6.715], [5.103, 0.162, 6.752], [3.623, 8.076, 7.298], [9.988, 2.393, 9.385], [8.409, 0.936, 10.886], [5.194, 0.178, 8.36], [0.514, 9.245, 5.695], [6.644, 5.122, 7.302], [0.252, 3.848, 5.803], [9.777, 5.136, 6.042], [8.188, 0.138, 15.967], [5.332, 4.637, 14.008], [8.309, 4.967, 5.32], [8.301, 3.196, 17.362], [5.504, 8.459, 22.87], [5.506, 5.74, 22.685], [2.008, 6.994, 24.267], [2.007, 5.741, 22.685], [3.802, 1.754, 20.616], [5.483, 0.644, 20.524], [5.502, 1.739, 24.259], [10.326, 7.247, 19.824], [3.752, 0.446, 24.623], [4.166, 10.092, 15.976], [7.253, 9.577, 23.156], [0.255, 4.332, 23.173], [2.002, 3.214, 22.877], [2.381, 0.451, 20.455], [7.251, 2.886, 24.693], [9.001, 1.739, 24.261], [9.004, 3.217, 22.88], [8.749, 4.958, 18.873], [2.223, 10.412, 17.052], [4.105, 6.991, 20.282], [7.253, 8.141, 24.689], [1.998, 0.49, 22.672], [9.008, 5.745, 22.691], [9.001, 0.492, 22.672], [2.006, 8.461, 22.869], [8.948, 9.526, 15.064], [0.252, 2.886, 24.694], [5.502, 0.488, 22.671], [5.227, 6.931, 17.713], [3.754, 4.329, 23.166], [7.496, 3.218, 19.311], [7.188, 1.858, 20.907], [9.028, 5.926, 20.543], [3.756, 8.142, 24.688], [3.445, 7.501, 18.511], [5.488, 5.65, 20.598], [5.22, 4.853, 17.031], [3.698, 0.853, 18.054], [5.481, 9.394, 19.011], [5.505, 6.993, 24.268], [3.832, 9.78, 21.068], [3.815, 4.457, 21.05], [0.164, 4.698, 21.046], [7.251, 0.444, 24.628], [3.758, 5.697, 24.64], [5.736, 4.408, 18.938], [1.443, 1.653, 16.452], [0.386, 9.21, 17.041], [3.755, 9.577, 23.152], [8.188, 7.262, 17.519], [0.976, 0.606, 18.742], [7.255, 5.698, 24.646], [1.469, 3.114, 19.155], [9.005, 8.464, 22.878], [0.234, 10.037, 20.938], [0.163, 9.007, 19.057], [5.505, 3.213, 22.874], [0.262, 5.698, 24.649], [2.001, 1.739, 24.26], [7.149, 9.806, 21.065], [5.418, 1.007, 17.006], [8.727, 0.502, 20.643], [7.334, 4.538, 21.042], [0.256, 9.579, 23.154], [0.25, 0.444, 24.629], [9.007, 6.996, 24.274], [1.712, 5.765, 16.292], [7.254, 4.331, 23.171], [1.987, 9.554, 14.986], [3.752, 2.887, 24.689], [0.259, 8.142, 24.687], [2.409, 5.714, 18.498], [4.043, 5.968, 13.651], [2.003, 4.68, 20.202], [8.764, 9.669, 19.062], [3.582, 5.123, 15.936], [8.851, 5.09, 16.639], [2.028, 5.996, 14.144], [2.328, 7.563, 16.768], [0.145, 8.493, 15.161], [6.96, 8.323, 18.446], [6.274, 1.543, 18.709], [0.052, 2.304, 17.782], [6.62, 2.466, 12.914], [4.066, 7.752, 14.699], [7.151, 1.239, 15.35], [1.067, 6.0, 11.842], [5.386, 2.902, 16.327], [0.645, 7.983, 12.962], [2.319, 9.15, 18.987], [7.133, 6.978, 20.144], [6.971, 3.232, 14.765], [9.32, 2.138, 19.541], [6.845, 5.204, 16.086], [10.226, 5.013, 12.426], [7.003, 9.913, 16.89], [8.724, 4.016, 14.897], [1.738, 10.31, 12.266], [5.286, 7.277, 12.43]]}, "structure_after_r2SCAN": {"cell_angstrom": [10.5, 10.5, 30.0], "elements": "Si O O Si O O O O O O O O O O Si O O O O Si O Si O Si O O O Si O O Si O Si Si O O O O O Si O O Si Si Si Si Si O O O O O O Si Si O O O Si Si Si Si O O O O O O Si Si O O O O O Hf O O Hf Hf O O O Hf Hf O Hf O Hf O O Hf O O O O O O O O O O Hf Hf O Hf O Hf Hf Hf O O Hf O O O O O O O O Hf O O O O O O Hf O O Hf O Hf Hf O Hf O Hf Hf Hf O O O O U Zr O O Zr O O Zr U O U O O O U O O O O Zr O O O O O O O", "tags": "0110000011001011011111110101001001100110111010111110011011000011000001101222211212122212221112222212212111211111211122111211212112221111222121221111111111111111111111111111", "positions_angstrom": [[5.218, 5.362, 8.071], [2.669, 6.676, 10.719], [8.362, 4.979, 9.773], [4.324, 3.213, 6.182], [1.137, 1.319, 5.997], [6.629, 0.207, 6.2], [0.399, 10.289, 8.152], [4.559, 6.758, 7.512], [0.616, 4.539, 9.579], [4.229, 9.734, 13.019], [2.836, 3.386, 5.54], [2.194, 7.564, 6.728], [0.943, 8.944, 10.217], [7.838, 1.337, 8.317], [1.057, 2.993, 9.318], [10.318, 6.69, 10.1], [4.456, 1.588, 6.31], [8.909, 9.126, 9.668], [7.34, 7.042, 10.787], [3.416, 2.942, 11.571], [5.607, 5.446, 9.607], [4.446, 9.765, 9.475], [3.736, 0.15, 10.613], [6.453, 3.084, 11.581], [0.028, 6.51, 5.579], [3.26, 1.737, 12.649], [10.154, 7.907, 7.733], [0.731, 9.092, 11.815], [5.563, 3.87, 5.306], [4.366, 4.037, 7.604], [3.254, 0.2, 12.154], [4.326, 9.26, 6.359], [7.028, 4.199, 6.007], [9.777, 5.474, 9.209], [9.727, 9.485, 12.185], [3.38, 8.829, 8.724], [7.637, 2.713, 6.216], [5.492, 8.744, 10.107], [9.911, 0.413, 16.806], [1.472, 2.885, 6.276], [1.008, 4.059, 16.915], [7.183, 9.261, 11.92], [6.23, 8.068, 11.354], [0.607, 7.782, 6.409], [4.074, 9.084, 14.496], [0.201, 0.11, 6.53], [8.532, 9.73, 11.147], [6.62, 4.703, 11.78], [3.251, 4.388, 12.28], [4.939, 2.795, 11.044], [10.981, 6.302, 15.753], [1.792, 2.91, 7.868], [9.182, 0.542, 6.219], [7.011, 5.523, 10.443], [8.513, 1.832, 9.691], [9.522, 5.233, 7.629], [7.386, 2.811, 10.298], [2.209, 2.766, 10.452], [10.381, 8.952, 8.965], [7.81, 1.194, 6.715], [5.103, 0.162, 6.752], [3.623, 8.076, 7.298], [10.089, 2.271, 9.424], [8.543, 0.801, 10.908], [5.194, 0.178, 8.36], [0.514, 9.245, 5.695], [6.644, 5.122, 7.302], [0.252, 3.848, 5.803], [9.777, 5.136, 6.042], [8.715, -0.245, 15.947], [6.05, 4.843, 14.295], [8.309, 4.967, 5.32], [9.147, 2.728, 17.253], [6.019, 7.942, 22.736], [6.02, 5.223, 22.552], [2.522, 6.477, 24.133], [2.521, 5.224, 22.552], [4.33, 1.286, 20.54], [5.966, 0.185, 20.388], [6.017, 1.222, 24.125], [10.843, 6.76, 19.666], [4.267, -0.071, 24.49], [4.591, 10.114, 15.638], [7.768, 9.06, 23.022], [0.769, 3.815, 23.039], [2.516, 2.697, 22.743], [2.873, 0.012, 20.37], [7.766, 2.369, 24.559], [9.516, 1.222, 24.128], [9.519, 2.7, 22.746], [9.233, 4.523, 18.753], [2.743, 9.944, 16.972], [4.606, 6.481, 20.343], [7.768, 7.624, 24.555], [2.512, -0.026, 22.538], [9.523, 5.228, 22.558], [9.516, -0.025, 22.539], [2.521, 7.944, 22.735], [9.421, 9.144, 14.996], [0.767, 2.369, 24.561], [6.017, -0.029, 22.538], [5.878, 6.481, 17.779], [4.269, 3.812, 23.032], [8.046, 2.74, 19.202], [7.685, 1.398, 20.792], [9.57, 5.442, 20.434], [4.27, 7.626, 24.554], [4.196, 7.397, 18.691], [6.017, 5.139, 20.47], [5.722, 4.51, 16.976], [4.306, 0.168, 18.05], [5.915, 8.807, 18.925], [6.02, 6.476, 24.134], [4.355, 9.295, 20.917], [4.343, 3.955, 20.917], [0.68, 4.235, 20.935], [7.766, -0.073, 24.494], [4.272, 5.18, 24.506], [6.232, 3.899, 18.818], [1.987, 1.227, 16.373], [0.955, 8.728, 16.952], [4.27, 9.06, 23.018], [8.814, 6.901, 17.41], [1.539, 0.223, 18.641], [7.77, 5.181, 24.512], [2.034, 2.802, 19.088], [9.52, 7.947, 22.744], [0.701, 9.575, 20.815], [0.668, 8.547, 18.958], [6.019, 2.696, 22.74], [0.777, 5.181, 24.515], [2.516, 1.222, 24.126], [7.655, 9.316, 20.889], [5.932, 0.632, 16.853], [9.233, 0.056, 20.531], [7.859, 4.044, 20.899], [0.771, 9.062, 23.02], [0.764, -0.073, 24.495], [9.522, 6.479, 24.14], [2.342, 5.664, 16.549], [7.769, 3.814, 23.037], [2.472, 9.124, 14.902], [4.267, 2.37, 24.555], [0.774, 7.625, 24.554], [2.98, 5.519, 18.491], [4.512, 5.792, 13.752], [2.548, 4.389, 20.158], [9.265, 9.235, 18.923], [4.003, 4.852, 15.848], [9.561, 4.776, 16.577], [2.684, 6.265, 14.028], [3.222, 7.457, 16.889], [0.63, 8.149, 14.995], [7.562, 7.885, 18.4], [6.821, 1.105, 18.569], [0.616, 1.948, 17.694], [6.869, 2.45, 12.993], [4.833, 7.68, 14.691], [7.746, 0.94, 15.346], [1.374, 5.833, 11.575], [5.858, 2.561, 16.249], [0.941, 7.794, 12.796], [2.72, 8.728, 19.086], [7.685, 6.518, 20.039], [7.534, 2.972, 14.82], [9.864, 1.71, 19.494], [7.501, 4.652, 16.316], [10.659, 4.909, 12.472], [7.472, 9.513, 16.808], [9.295, 3.772, 14.833], [1.729, 10.241, 12.315], [5.234, 7.163, 12.249]]}, "run_times": ["melt and quench of 2 cells with the learned potential PET-MAD, 64 runs (172 atoms): 4,223 to 6,069 s each on 4 vCPUs (AMD EPYC).", "r²SCAN relaxation, 127 runs (172 atoms): 439 to 5,403 s each on 16 vCPUs (AMD EPYC, Intel Xeon).", "HSE06 single point, 4 runs (172 atoms): 706 to 1,193 s each on 16 vCPUs (AMD EPYC, Intel Xeon)."]}